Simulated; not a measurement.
{"formula": "FrKHfO3", "space_group": "Cmcm", "property": "spin–orbit splittings at the band edges", "method": {"name": "r²SCAN with spin–orbit coupling", "program": "dft", "known_error": "In our tests on 11 semiconductors with no atom heavier than tellurium, r²SCAN's split-off energies were typically 5% under the measured ones (in Carrier and Wei, arXiv:cond-mat/0403409), while its gaps are usually too narrow, and its spin splittings have had only one test against measurement (Sakano et al., arXiv:1205.3005)."}, "notes": ["The bands, and so the gap, were made self-consistent with spin–orbit coupling, with no atom moved.", "The crystal has an inversion, which with time reversal keeps every level twofold, so no band's spins are split.", "Coordinates of k are in the reciprocal axes of the conventional cell.", "The remaining notes are on the crystal's structure and ground state.", "Nearly all the compounds of Fr from which the hull is built are copies of like elements' compounds, so a missing competing phase is likelier than usual.", "The gap in r²SCAN is typically 20 to 30% too narrow, by our tests."], "structure": {"cell": {"a": 6.527, "b": 12.503, "c": 5.966}, "sites": [["Fr", "4c", 0, 0.2377, 0.25], ["K", "4c", 0, 0.9182, 0.25], ["Hf", "4c", 0, 0.5488, 0.25], ["O", "4c", 0, 0.7015, 0.25], ["O", "8e", 0.298, 0, 0]], "relaxed_in": "r²SCAN", "starting_structure": "a guess, made by putting other elements into another crystal's structure, with its cell estimated from like compounds, by learned potentials and a fit to DFT's volumes"}, "values": {"r²SCAN_gap_without_the_coupling_eV": 3.91, "r²SCAN_gap_with_the_coupling_eV": 3.9, "valence_top_at": "zone-boundary point k = (0, 1, 0)", "conduction_bottom_at": "Γ", "valence_spin_splitting_meV": 0, "valence_spin_splitting_coefficient_α_eV_Å": 0, "conduction_spin_splitting_meV": 0, "conduction_spin_splitting_coefficient_α_eV_Å": 0}, "ground_state": {"method": "r²SCAN", "program": "dft", "energy_above_hull_meV_per_atom": 0, "magnetic_order": "none"}, "notes_on_the_results": {"notes": ["Without the coupling, neither edge is a threefold level that lies clear of the other bands, so no split-off energy is given.", "The remaining notes are on the crystal's structure and ground state.", "The crystal's relaxation began in space group C2/c with 12 atoms in the primitive cell, and ended within 0.03 Å of the higher symmetry of space group Cmcm."]}, "run_times": {"this_property": ["r²SCAN+SOC single point with band energies (12 atoms, 45 k-points, with a search for the band edges over many further k-points): 4.2 min on 16 vCPUs (Intel Xeon)."]}}